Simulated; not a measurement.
{"material": "ZrO2 with Zn on 9.38% of the cation sites and compensating vacancies on 4.69% of the O sites, stress-free", "series": ["ZrO2 with 3 X on cation sites and 3 anion vacancies, in a cell of 32 formula units, stress-free: the element X changes", "Fluorite oxides with 3 Zn on cation sites and 3 anion vacancies, in a cell of 32 formula units, stress-free: the host changes", "ZrO2 with n Zn on cation sites and n anion vacancies, in a cell of 32 formula units, stress-free: the number n changes"], "method": "Plane-wave PAW DFT in our DFT code, with static nuclei, in a neutral periodic cell of 32 formula units, Zr29Zn3O61. Structures were searched with the learned potential PET-MAD, which also proposed the steps, and relaxed on r²SCAN+rVV10's forces at the k-point (¼, ¼, ¼). Values in r²SCAN, PBEsol and LDA are each relaxed again in that functional, on its own lattice, and HSE06's are single points on the r²SCAN+rVV10 structures. Energies, gaps and charges are taken on four k-points that include Γ, after a search for lower electronic states, which also tries spin in the main method, and in the others if the gap is narrow. A gap is between the last filled and the first empty level there, a defect's included. The smooth cutoff is centred at 570 eV, or 510 eV in HSE06. The cell's edges are free and its angles held, but for the monoclinic phase's own. The polar phase's long axis is a, its polar and spacer layers alternate along b, and its polar axis is c. Space groups are those of the pure oxides. Each phase was tested for a plateau by relaxing its atoms further, towards 0.001 eV/Å, and then its cell if they moved, and any fall of over 0.5 meV per formula unit was kept. The cations are in one fixed quasi-random arrangement. Coordinations are Hoppe's effective ones, with their weighted bond lengths. PET-MAD tried each compensating vacancy or guest anion on each site in turn, separately in each stress-free phase. With several such vacancies that reaches only a few of their arrangements, so a phase's lowest one may lie several to tens of meV per formula unit under the one that is given. The search for the tetragonal phase leans against forms in which Hf and Zr lose their eighth bond, and of two searches for a sevenfold phase, one that keeps it whole is preferred to one that half collapses. Two cells' levels are lined up by the mean electrostatic potential at their O atoms. There is no vibrational, surface or interface energy.", "known_errors": ["The checks against measurements give mean differences, for r²SCAN+rVV10 unless another method is named. Our marks were set beforehand. A value's is in brackets, and changes between compositions or stresses have to be within 50% of their size, with 80% going the right way.", "The polar phase's lattice constants, against measured ones of HfO2 with Ce, Y or Zr and of ZrO2: 0.6% off on 16 values (mark 1%). This met our marks.", "The HSE06 gap, against a film of Hf0.5Zr0.5O2: 6% too high on 1 value (mark 10%). This met our marks.", "The tetragonal phase's energy over the monoclinic's at 0 K, against the heats of that change in hot HfO2 and ZrO2: 28% too high on 2 values (mark 30%); the change is 98% off. This missed our marks.", "Whether the dopants with which one lab found a high remanent polarisation (Y, La, Sr, Ba, Nd, Sm and Er) favour polar over monoclinic HfO2, at 6.25%, more than those with a low one (Al, Ga, In, Mg, Co and Ni): 42 of 42 pairs go the right way. This met our marks. The order within either group wasn't tested.", "Which way HfO2's phases move with more Y, Sr, Ba, Mg or Ce, against experiment: 5 of 6 go the right way. This met our marks. The wrong one is Mg's.", "Other dopants weren't checked, nor the effects of vacancies or strain.", "VASP's r²SCAN+rVV10 differs by 6% on 23 energies (of 36 meV per formula unit on average).", "In undoped crystals, on 33 energies (of 47 meV per formula unit on average), the differences from the RPA are 6% for r²SCAN+rVV10, 33% for r²SCAN, 13% for PBEsol, 35% for LDA and 50% for HSE06.", "A doped cell's stress-free phases are searched twice, the second time harder. So a lower form may remain.", "Another quasi-random arrangement of the dopants changed 84 energies between phases by 24% on average, and 28 meV per formula unit at most."], "doubts": ["Some of these results are doubtful; see the notes after them."], "energy_over_the_polar_phase_meV_per_formula_unit": {"monoclinic (P2₁/c)": {"r²SCAN+rVV10": -31.7, "r²SCAN": -45.1, "PBEsol": -44.6, "LDA": -32.8, "HSE06": -59.1, "methods_agree_on_the_sign": "yes"}, "antipolar orthorhombic (Pbca)": {"r²SCAN+rVV10": -17.4, "r²SCAN": -13.3, "PBEsol": -14.3, "LDA": -18.1, "HSE06": -12.4, "methods_agree_on_the_sign": "yes"}, "tetragonal (P4₂/nmc)": {"r²SCAN+rVV10": -53.0, "r²SCAN": -49.0, "PBEsol": -50.3, "LDA": -62.3, "HSE06": -50.1, "methods_agree_on_the_sign": "yes"}}, "lowest_of_these": {"r²SCAN+rVV10": "tetragonal", "r²SCAN": "tetragonal", "PBEsol": "tetragonal", "LDA": "tetragonal", "HSE06": "monoclinic"}, "r²SCAN+rVV10_over_the_polar_phase_in_two_other_quasi_random_arrangements_searched_once_meV_per_formula_unit": [{"monoclinic": -12.5, "antipolar": -15.2, "tetragonal": -42.7}, "no polar phase was found"], "changes": {"from": "ZrO2, stress-free", "the monoclinic (P2₁/c) phase's energy over the polar phase's, in meV per formula unit": {"r²SCAN+rVV10": 2.5, "r²SCAN": 5.3, "PBEsol": 8.1, "LDA": 6.7, "HSE06": 3.6, "methods_agree_on_the_sign": "yes"}, "the antipolar orthorhombic (Pbca) phase's energy over the polar phase's, in meV per formula unit": {"r²SCAN+rVV10": -3.6, "r²SCAN": -3.3, "PBEsol": -3.1, "LDA": -4.9, "HSE06": -5.0, "methods_agree_on_the_sign": "yes"}, "the tetragonal (P4₂/nmc) phase's energy over the polar phase's, in meV per formula unit": {"r²SCAN+rVV10": -79.8, "r²SCAN": -79.4, "PBEsol": -76.3, "LDA": -72.4, "HSE06": -81.8, "methods_agree_on_the_sign": "yes"}, "the polar phase's gap, in eV": {"r²SCAN+rVV10": -0.48, "r²SCAN": -0.44, "PBEsol": -0.37, "LDA": -0.42, "HSE06": -0.42, "methods_agree_on_the_sign": "yes"}, "the polar phase's last filled and first empty levels, in eV": {"HSE06": [0.13, -0.29]}}, "phases": {"polar orthorhombic (Pca2₁)": {"search": "PET-MAD relaxed 459 starts, of which 138 kept this phase, and r²SCAN+rVV10 refined 16.", "r²SCAN+rVV10": {"a_b_c_A": [5.243, 5.049, 5.109], "volume_per_cation_site_A3": 33.81, "by_element": {"Zn": {"coordination": 4.9, "bond_A": 2.064, "bader_charge_e": 1.37}, "Zr": {"coordination": 6.4, "bond_A": 2.133, "bader_charge_e": 2.68}, "O": {"coordination": 3.4, "bond_A": 2.13, "bader_charge_e": -1.34}}, "mean_anion_shifts_from_fluorite_A": {"tetragonal_along_a": 0.338, "polar_along_c": 0.25, "antipolar_along_c": 0.275}, "rms_shift_from_the_pure_phase_A": 0.26}, "r²SCAN": {"a_b_c_A": [5.259, 5.061, 5.122]}, "PBEsol": {"a_b_c_A": [5.231, 5.039, 5.098]}, "LDA": {"a_b_c_A": [5.186, 5.003, 5.058]}, "gap_eV": {"r²SCAN+rVV10": 3.92, "r²SCAN": 3.96, "PBEsol": 3.5, "LDA": 3.48, "HSE06": 5.1}, "lowest_sites_found": [{"what": "anion vacancy", "bonded_sites": ["Zn", "Zr", "Zr"], "nearest_dopant_A": 2.1, "nearest_vacancy_A": 2.7}, {"what": "anion vacancy", "bonded_sites": ["Zn", "Zr", "Zr"], "nearest_dopant_A": 2.0, "nearest_vacancy_A": 5.2}, {"what": "anion vacancy", "bonded_sites": ["Zr", "Zr", "Zr"], "nearest_dopant_A": 4.7, "nearest_vacancy_A": 2.7}]}, "monoclinic (P2₁/c)": {"search": "PET-MAD relaxed 211 starts, of which 209 kept this phase, and r²SCAN+rVV10 refined 18.", "r²SCAN+rVV10": {"a_b_c_A": [5.307, 5.149, 5.159], "angles_deg": [90.0, 90.0, 99.0], "volume_per_cation_site_A3": 34.81, "by_element": {"Zn": {"coordination": 5.3, "bond_A": 2.101, "bader_charge_e": 1.38}, "Zr": {"coordination": 6.5, "bond_A": 2.131, "bader_charge_e": 2.67}, "O": {"coordination": 3.4, "bond_A": 2.13, "bader_charge_e": -1.34}}}, "r²SCAN": {"a_b_c_A": [5.325, 5.164, 5.172], "angles_deg": [90.0, 90.0, 99.1]}, "PBEsol": {"a_b_c_A": [5.298, 5.142, 5.157], "angles_deg": [90.0, 90.0, 99.4]}, "LDA": {"a_b_c_A": [5.252, 5.103, 5.117], "angles_deg": [90.0, 90.0, 99.4]}, "gap_eV": {"r²SCAN+rVV10": 3.86, "r²SCAN": 3.9, "PBEsol": 3.42, "LDA": 3.37, "HSE06": 5.05}, "last_filled_and_first_empty_levels'_shifts_from_the_polar_phase_eV": {"HSE06": [-0.02, -0.07]}, "lowest_sites_found": [{"what": "anion vacancy", "bonded_sites": ["Zn", "Zr", "Zr"], "nearest_dopant_A": 2.0, "nearest_vacancy_A": 6.2}, {"what": "anion vacancy", "bonded_sites": ["Zn", "Zr", "Zr"], "nearest_dopant_A": 2.0, "nearest_vacancy_A": 3.9}, {"what": "anion vacancy", "bonded_sites": ["Zn", "Zr", "Zr"], "nearest_dopant_A": 2.1, "nearest_vacancy_A": 3.9}]}, "antipolar orthorhombic (Pbca)": {"search": "PET-MAD relaxed 291 starts, of which 247 kept this phase, and r²SCAN+rVV10 refined 14.", "r²SCAN+rVV10": {"a_b_c_A": [5.206, 5.047, 5.102], "volume_per_cation_site_A3": 33.51, "by_element": {"Zn": {"coordination": 4.9, "bond_A": 2.072, "bader_charge_e": 1.37}, "Zr": {"coordination": 6.6, "bond_A": 2.14, "bader_charge_e": 2.68}, "O": {"coordination": 3.4, "bond_A": 2.135, "bader_charge_e": -1.34}}}, "r²SCAN": {"a_b_c_A": [5.217, 5.062, 5.116]}, "PBEsol": {"a_b_c_A": [5.195, 5.038, 5.092]}, "LDA": {"a_b_c_A": [5.154, 5.0, 5.051]}, "gap_eV": {"r²SCAN+rVV10": 3.83, "r²SCAN": 3.9, "PBEsol": 3.41, "LDA": 3.37, "HSE06": 5.03}, "last_filled_and_first_empty_levels'_shifts_from_the_polar_phase_eV": {"HSE06": [-0.09, -0.15]}, "lowest_sites_found": [{"what": "anion vacancy", "bonded_sites": ["Zn", "Zr", "Zr"], "nearest_dopant_A": 2.1, "nearest_vacancy_A": 4.7}, {"what": "anion vacancy", "bonded_sites": ["Zn", "Zr", "Zr"], "nearest_dopant_A": 2.0, "nearest_vacancy_A": 3.4}, {"what": "anion vacancy", "bonded_sites": ["Zn", "Zn", "Zr", "Zr"], "nearest_dopant_A": 2.2, "nearest_vacancy_A": 3.4}]}, "tetragonal (P4₂/nmc)": {"search": "PET-MAD relaxed 227 starts, of which 215 kept this phase, and r²SCAN+rVV10 refined 18.", "r²SCAN+rVV10": {"a_b_c_A": [5.135, 5.097, 5.115], "volume_per_cation_site_A3": 33.47, "by_element": {"Zn": {"coordination": 4.3, "bond_A": 2.016, "bader_charge_e": 1.36}, "Zr": {"coordination": 6.6, "bond_A": 2.143, "bader_charge_e": 2.69}, "O": {"coordination": 3.4, "bond_A": 2.136, "bader_charge_e": -1.34}}, "rms_shift_from_the_pure_phase_A": 0.35, "share_of_Hf_and_Zr_with_eight_bonds_of_those_that_vacancies_allow": 0.5}, "r²SCAN": {"a_b_c_A": [5.15, 5.111, 5.129]}, "PBEsol": {"a_b_c_A": [5.123, 5.087, 5.104]}, "LDA": {"a_b_c_A": [5.079, 5.045, 5.061]}, "gap_eV": {"r²SCAN+rVV10": 4.0, "r²SCAN": 4.06, "PBEsol": 3.54, "LDA": 3.51, "HSE06": 5.18}, "last_filled_and_first_empty_levels'_shifts_from_the_polar_phase_eV": {"HSE06": [0.07, 0.16]}, "lowest_sites_found": [{"what": "anion vacancy", "bonded_sites": ["Zn", "Zr", "Zr", "Zr"], "nearest_dopant_A": 2.1, "nearest_vacancy_A": 3.3}, {"what": "anion vacancy", "bonded_sites": ["Zn", "Zr", "Zr", "Zr"], "nearest_dopant_A": 2.1, "nearest_vacancy_A": 5.7}, {"what": "anion vacancy", "bonded_sites": ["Zn", "Zr", "Zr", "Zr"], "nearest_dopant_A": 2.1, "nearest_vacancy_A": 3.3}]}, "non-polar orthorhombic (Pbcn)": {"search": "PET-MAD relaxed 507 starts, of which 0 kept this phase, and r²SCAN+rVV10 refined 2.", "not_found": "In r²SCAN+rVV10 it relaxed to a structure nearer to the tetragonal phase. It ended 0.33 Å rms from the pure tetragonal phase, with 1 atom over 0.7 Å from its sites, and 14% of the way to the antipolar phase. That end lies at -20.5 meV per formula unit from the polar phase."}}, "r²SCAN+rVV10_structure_of_the_polar_phase": {"cell_A": [[10.485, 0.0, 0.0], [0.0, 10.098, 0.0], [0.0, 0.0, 10.218]], "fractional_positions": {"Zn": "0.9992 0.0048 0.0129; 0.2052 0.5129 0.2647; 0.5242 0.4970 0.5106", "Zr": "0.0200 0.0083 0.4952; 0.9868 0.2432 0.2424; 0.9826 0.2350 0.7517; 0.0212 0.5119 0.9985; 0.0084 0.5046 0.5018; 0.9881 0.7488 0.2433; 0.9833 0.7459 0.7476; 0.2374 0.0212 0.2408; 0.2371 0.0176 0.7487; 0.2565 0.2403 0.9889; 0.2647 0.2466 0.5001; 0.2322 0.5094 0.7383; 0.2691 0.7363 0.9911; 0.2553 0.7252 0.4730; 0.5075 0.0276 0.0262; 0.5136 0.0015 0.4987; 0.5086 0.2588 0.2825; 0.4855 0.2443 0.7539; 0.5182 0.5100 0.9932; 0.4981 0.7328 0.2595; 0.4878 0.7249 0.7377; 0.7400 0.0074 0.2502; 0.7260 0.0070 0.7568; 0.7676 0.2424 0.9985; 0.7691 0.2359 0.4996; 0.7351 0.5081 0.2490; 0.7376 0.5073 0.7490; 0.7705 0.7457 0.9963; 0.7636 0.7373 0.4994", "O": "0.1403 0.1560 0.1277; 0.1202 0.1470 0.3726; 0.1295 0.1482 0.6232; 0.1189 0.1203 0.8762; 0.0844 0.4057 0.1701; 0.1795 0.4139 0.4453; 0.0623 0.4099 0.6845; 0.1849 0.4110 0.9218; 0.1380 0.6579 0.1161; 0.0971 0.6431 0.3745; 0.1318 0.6459 0.6188; 0.1194 0.6472 0.8682; 0.0778 0.9132 0.1777; 0.1859 0.9071 0.4167; 0.0871 0.9031 0.6739; 0.3856 0.1694 0.1380; 0.3733 0.1081 0.3776; 0.3790 0.0969 0.6290; 0.3647 0.1026 0.8854; 0.4235 0.3516 0.4315; 0.3146 0.3341 0.6852; 0.4286 0.3430 0.9318; 0.4097 0.6540 0.0948; 0.3410 0.6241 0.3291; 0.3761 0.6196 0.6094; 0.3721 0.5991 0.8646; 0.3270 0.9112 0.0864; 0.4251 0.8362 0.4307; 0.3229 0.8430 0.8109; 0.6376 0.1458 0.1324; 0.6236 0.1316 0.3830; 0.6314 0.1396 0.6300; 0.6092 0.1474 0.8844; 0.5501 0.4191 0.1732; 0.6718 0.3793 0.4010; 0.5677 0.4088 0.6899; 0.6867 0.4139 0.9300; 0.6465 0.6457 0.1257; 0.6130 0.6317 0.3784; 0.6379 0.6396 0.6254; 0.6169 0.6501 0.8720; 0.5578 0.9168 0.1914; 0.6779 0.8991 0.4249; 0.5547 0.9015 0.6763; 0.6549 0.9064 0.9360; 0.8835 0.1091 0.1236; 0.8708 0.1038 0.3732; 0.8854 0.0995 0.6236; 0.8526 0.1142 0.8672; 0.8222 0.3461 0.1719; 0.9301 0.3401 0.4216; 0.8195 0.3413 0.6706; 0.9378 0.3398 0.9282; 0.8917 0.6093 0.1239; 0.8582 0.6035 0.3758; 0.8835 0.6083 0.6265; 0.8687 0.6078 0.8746; 0.8178 0.8435 0.1743; 0.9308 0.8430 0.4286; 0.8136 0.8427 0.6823; 0.9359 0.8469 0.9239"}}, "notes_on_the_results": {"doubts": ["The cell that is listed as tetragonal is so only on average. It has distorted with the cell's own period, and only 50% of the Hf and Zr that could have eight bonds keep them. An undistorted tetragonal phase would lie higher."]}, "run_times": ["one phase's search with PET-MAD, and its r²SCAN+rVV10 relaxations in our DFT code, 20 runs (93 atoms): 927 to 7,749 s each on 8 vCPUs (AMD EPYC, Intel Xeon).", "tighter r²SCAN+rVV10 relaxations of the phases in our DFT code, 11 runs (93 atoms): 70 to 203 s each on 8 vCPUs (AMD EPYC, Intel Xeon).", "r²SCAN+rVV10 single points in our DFT code, with a search for lower electronic states and Bader charges (93 atoms): 815 s on 8 vCPUs (AMD EPYC).", "the phases, bands and saddle relaxed again in r²SCAN, in our DFT code, with steps from PET-MAD (93 atoms): 829 s on 8 vCPUs (Intel Xeon).", "tighter r²SCAN relaxations of the phases in our DFT code (93 atoms): 166 s on 8 vCPUs (AMD EPYC).", "r²SCAN single points in our DFT code, with a search for lower electronic states (93 atoms): 1,036 s on 8 vCPUs (Intel Xeon).", "the phases, bands and saddle relaxed again in PBEsol, in our DFT code, with steps from PET-MAD (93 atoms): 463 s on 8 vCPUs (Intel Xeon).", "tighter PBEsol relaxations of the phases in our DFT code (93 atoms): 248 s on 8 vCPUs (Intel Xeon).", "PBEsol single points in our DFT code, with a search for lower electronic states (93 atoms): 149 s on 8 vCPUs (Intel Xeon).", "the phases, bands and saddle relaxed again in LDA, in our DFT code, with steps from PET-MAD (93 atoms): 572 s on 8 vCPUs (Intel Xeon).", "tighter LDA relaxations of the phases in our DFT code (93 atoms): 235 s on 8 vCPUs (Intel Xeon).", "LDA single points in our DFT code, with a search for lower electronic states (93 atoms): 61 s on 8 vCPUs (AMD EPYC).", "HSE06 single points in our DFT code, with a search for lower electronic states (93 atoms): 1,151 s on 16 vCPUs (AMD EPYC).", "r²SCAN+rVV10 single points in our DFT code, with a search for lower electronic states (93 atoms): 104 s on 16 vCPUs (AMD EPYC).", "HSE06 single points in our DFT code, with a search for lower electronic states (93 atoms): 13 s on one H100."]}